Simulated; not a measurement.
{"kind": "the pinning of a ferroelectric domain wall by a point defect", "material": "HfO₂", "phase": "the polar orthorhombic phase (Pca2₁), with its long axis a, its polar and spacer layers of oxygen stacked along b, and its polar axis c. Its non-polar parent is taken as the cubic fluorite", "condition": "on its own relaxed lattice", "wall": "180° wall on (100), with the tetragonal pattern kept and the polar layers in register", "domains": "B is A under the operation (−a,b,−c) about a cation's site of the cubic fluorite. The tetragonal pattern is the oxygen columns' alternating shift along a.", "route": "As the wall moves, each oxygen stays within its own tetrahedron of cations.", "defect": "Zr in place of Hf, neutral", "site": "at (0, 0, 0) of the non-polar parent's cell", "method": "Plane-wave PAW DFT at 0 K, with no applied field and no zero-point energy, in our DFT code, whose builds are named with the runs below. The main method is r²SCAN+rVV10, on whose forces the structures were relaxed. The periodic cell has 192 sites and two walls, and is 42 Å long. Its vectors are held at the clean cell's, midway through a step. The defect repeats every 7.1 Å along the wall, one to 51 Å², and every energy is for that area. One wall was put at 6 places, 2.6 Å apart. At each, the defect began on its own site, wherever the switching had carried that, and its diffusion wasn't searched. Deep in a domain the defect lies 11.8 Å or more from either wall. Each time DFT relaxed it, the learned potential PET-MAD then relaxed 11 shaken copies, and DFT tried the lowest other forms that it found, and those from the wall's other places, if any. PET-MAD also relaxed up to 10 starts each time with one nearby oxygen moved by about 1 Å. DFT tried up to three low forms from those, and any like forms from the other places, short of a hop, which lowered none of the structures. A wall's stated distance leaves out any slide or lean of under a fifth of a step. At its lowest place, the host's moves and any empty site count from a clean cell whose wall lies only about there, which can shift them by 0.1 Å or more. A climbing elastic band joins each place to the next. It began on the clean wall's path, and on another too where PET-MAD found a lower one from other orders of the moving rows. The values in r²SCAN, PBEsol, LDA and HSE06 are single points on the main method's structures, stretched to each one's own lattice, which tend to agree better than separate relaxations would. Our DFT code's energies are on a shifted 2×2×1 k-mesh, at a cutoff of 540 eV (510 in HSE06). Its search for lower electronic states was on for each of those points, which were closed shells, without spin.", "numerical_checks": "For 55 cases in AlN, GaN and ZnO, a cell of 1.5 or 2 times the area, with longer columns, changed 54 bindings by 0.012 eV on average (7% of their mean size, and 0.15 eV at most, though some under 0.04 eV rose by half or more), and one by 0.22 eV, or 46% (GaN's N vacancy with a charge of +3, which took another form in the wider cell). But the barrier through the defect, less the clean wall's, fell in 46 of the 47 that have one, on average by about 100% of its mean size, and in nine enough to change its sign. For three defects in PbTiO₃, at 2.25 times the area, those two changes were 27% and 87%. For six at HfO₂'s Pbca wall, at twice the area, they were 7% and 104%, and for a charged vacancy the second changed sign. At another of HfO₂'s (010) walls three bindings fell by 8 to 38%, most for a charged vacancy that had held the wall partway through a step. So barriers, and such bindings, hold only for the cell that is named. Other walls of fluorites, and the niobates, hadn't been compared so. In 16 cases VASP's bindings on the same structures differed by 4% on average. Three times as many shaken copies changed none of 15 defects in AlN, HfO₂ and PbTiO₃ by over 1 meV, but shakes can miss a lower form altogether. Only fluorites can have had such starts, and the method says if they did. ", "series": ["The 180° wall on (100), with the tetragonal pattern kept and the polar layers in register, moving so that each oxygen stays within its own tetrahedron of cations, in HfO₂, on its own relaxed lattice, with a defect at (0, 0, 0) of the non-polar parent's cell, in a supercell of 192 sites, changing the defect", "The 180° wall on (100), with the tetragonal pattern kept and the polar layers in register, moving so that each oxygen stays within its own tetrahedron of cations, with Zr in place of a cation, neutral, at (0, 0, 0) of the non-polar parent's cell, in a supercell of 192 sites, changing the crystal"], "lab_check": "No measured wall energy, barrier or binding energy was found for HfO₂ or ZrO₂, so these values are unchecked. Of the first twelve 180° walls calculated in Hf₀.₅Zr₀.₅O₂, the main method's lowest is the one that is locally Pbca, which is the one that has been imaged (PMC8814215). That is a weak test, since earlier calculations agree. A preprint's line scans find more La at two of HfO₂'s walls than in the domains (arXiv:2603.15041), and our mark, set beforehand, was that La paired with a vacancy binds by over 0.05 eV at more than half of the walls. It does so at four of the six that were calculated, one of them by only 0.07 eV, and the other two give no binding, since the vacancy hops. That too is weak, as it tests only a sign, and our rule for telling a hop was settled after those runs.", "doubts": ["A free wall's step shifts one domain by 0.7 Å against the other. The fixed cell hinders that, which favours places midway through a step.", "Some of these results are doubtful; see the notes after them."], "frame": "The wall lies in the xy plane, with the domain A above it and B below, and a step moves it upwards, so that B grows. From the non-polar parent, A's cations are shifted against its anions towards +x, and B's towards −x, and at a 90° wall both towards +z as well. A row is a line of atoms along x.", "meanings": "The binding energy is how far the lowest of the wall's places lies below the defect deep in the domain that it prefers. It's about zero or negative for a defect that repels the wall. The highest climb is the largest rise from any place to a later one as the wall passes, where steps beyond those calculated are taken to have the clean barrier.", "binding_energy_eV": {"r²SCAN+rVV10": 0.008, "r²SCAN": 0.007, "PBEsol": 0.006, "LDA": 0.007, "HSE06": 0.004}, "energy_deep_in_B_less_that_deep_in_A_eV": {"r²SCAN+rVV10": 0.0, "r²SCAN": 0.001, "PBEsol": 0.0, "LDA": 0.0, "HSE06": 0.001}, "clean_wall's_barrier_eV": {"r²SCAN+rVV10": 0.308, "r²SCAN": 0.321, "PBEsol": 0.321, "LDA": 0.316, "HSE06": 0.337}, "barrier_of_the_step_through_the_defect_upwards_and_downwards_eV": {"r²SCAN+rVV10": [0.251, 0.251], "r²SCAN": [0.263, 0.263], "PBEsol": [0.27, 0.27], "LDA": [0.26, 0.26], "HSE06": [0.294, 0.294]}, "highest_climb_to_pass_the_defect_upwards_and_downwards_eV": {"r²SCAN+rVV10": [0.316, 0.316], "r²SCAN": [0.329, 0.328], "PBEsol": [0.327, 0.326], "LDA": [0.323, 0.324], "HSE06": [0.342, 0.342]}, "agreement": "Every method puts the defect's binding energy to the wall within 0.02 of zero. The methods agree on the sign of the barrier of the step through the defect, as the mean of its two directions, less the clean wall's, and span 24% of the largest value. Every method puts the highest climb to pass the defect, in the harder direction, less the clean wall's barrier within 0.02 of zero.", "as_the_wall_passes": {"states": ["defect deep in A", "wall 6.6 Å below the defect", "top of band 1", "wall 3.9 Å below the defect", "top of band 2", "wall 1.3 Å below the defect", "top of band 3", "wall 1.3 Å above the defect", "top of band 4", "wall 3.9 Å above the defect", "top of band 5", "wall 6.5 Å above the defect", "defect deep in B"], "energies_eV": {"r²SCAN+rVV10": [0.0, -0.002, 0.307, -0.008, 0.3, -0.001, 0.25, -0.001, 0.299, -0.007, 0.306, -0.002, 0.0], "r²SCAN": [0.0, -0.002, 0.32, -0.007, 0.314, 0.001, 0.264, 0.001, 0.313, -0.007, 0.319, -0.002, 0.001], "PBEsol": [0.0, -0.002, 0.32, -0.006, 0.314, -0.003, 0.267, -0.003, 0.314, -0.005, 0.32, -0.001, 0.0], "LDA": [0.0, -0.002, 0.315, -0.007, 0.307, -0.005, 0.255, -0.005, 0.307, -0.006, 0.315, -0.002, 0.0], "HSE06": [0.0, 0.0, 0.338, -0.003, 0.332, -0.004, 0.29, -0.004, 0.331, -0.004, 0.336, -0.001, 0.001]}}, "in_r²SCAN+rVV10": {"clean_wall_energy_mJ_per_m2": 276, "single_domain": {"lattice_Å": {"a": 5.231, "b": 5.018, "c": 5.043}, "change_of_polarisation_as_the_wall_passes_by_Berry_phases_µC_per_cm2": 108.0}, "deep_in_A": {"Zr in place of Hf": {"distances_to_the_nearest_counter_ions_Å": [2.03, 2.13, 2.14, 2.15, 2.16, 2.24, 2.24, 3.24], "Bader_charge": 2.69}, "furthest_move_of_a_host_atom": "O, by 0.02 Å"}, "deep_in_B": {"Zr in place of Hf": {"distances_to_the_nearest_counter_ions_Å": [2.03, 2.13, 2.14, 2.15, 2.16, 2.24, 2.24, 3.24], "Bader_charge": 2.69}, "furthest_move_of_a_host_atom": "O, by 0.02 Å"}, "at_the_lowest_of_the_wall's_places": {"Zr in place of Hf": {"distances_to_the_nearest_counter_ions_Å": [2.04, 2.12, 2.13, 2.14, 2.15, 2.26, 2.27, 3.04], "Bader_charge": 2.7}, "furthest_move_of_a_host_atom": "O, by 0.02 Å"}}, "from_the_last_filled_level_to_the_first_empty_one_on_the_k-mesh_deep_in_A_deep_in_B_and_at_the_lowest_place_eV": {"r²SCAN+rVV10": [4.85, 4.88, 4.84], "HSE06": [6.02, 6.02, 5.99], "with_the_walls_and_no_defect": {"r²SCAN+rVV10": 4.85, "HSE06": 6.02}}, "structure_in_r²SCAN+rVV10": {"about": "The atoms within 3.9 Å of the defect at the lowest of the wall's places, in Å from it.", "atoms": ["Zr 0.000 0.000 0.000", "O 0.767 -1.663 -0.892", "O -1.270 1.010 -1.364", "O 0.713 -0.961 1.768", "O -1.821 -0.967 0.575", "O 1.257 1.398 1.051", "O 1.258 0.988 -1.602", "O -1.268 1.404 1.253", "O -1.674 -1.589 -1.985", "Hf 2.522 0.048 2.298", "Hf -2.526 0.048 2.299", "O 3.236 -0.964 0.568", "Hf -2.506 2.372 -0.322", "Hf 2.529 2.372 -0.327", "Hf -0.032 2.330 -2.618", "Hf -0.007 2.376 2.631", "O 0.755 3.364 -0.889", "Hf -2.514 -2.645 -0.327", "Hf 2.537 -2.646 -0.322", "Hf -0.007 -2.643 2.632", "Hf -0.028 -2.698 -2.616", "Hf -2.511 0.001 -2.946", "Hf 2.530 0.000 -2.948"]}, "notes_on_the_results": {"doubts": ["The clean barrier in this cell is 12% below that of the same wall in its narrowest cell, for equal areas."]}, "run_times": ["r²SCAN+rVV10 relaxation of the unit cell in our DFT code, with starts or steps proposed by the learned potential PET-MAD, and its Berry phases (12 atoms): 73 s on 8 vCPUs (AMD EPYC).", "r²SCAN+rVV10 relaxations and elastic bands of a clean wall in our DFT code, with starts or steps proposed by the learned potential PET-MAD (96 atoms): 3,454 s on 8 vCPUs (AMD EPYC).", "r²SCAN+rVV10 single points in our DFT code, with a search for lower electronic states (96 atoms): 697 s on 8 vCPUs (AMD EPYC).", "r²SCAN+rVV10 relaxations and elastic bands of the clean wall in the defect's cell, in our DFT code, with starts or steps proposed by the learned potential PET-MAD (192 atoms): 2,606 s on 32 vCPUs (AMD EPYC).", "r²SCAN+rVV10 relaxations of the defect with the wall at one place, in our DFT code, with starts or steps proposed by the learned potential PET-MAD, 8 runs (192 atoms): 171 to 318 s each on 16 vCPUs (AMD EPYC).", "r²SCAN+rVV10 relaxations in our DFT code, where the defect's forms at the wall's places differed, from each other's: 5 s on 16 vCPUs (AMD EPYC).", "a search by the learned potential PET-MAD for forms of the defect with one anion moved far, and r²SCAN+rVV10 relaxations in our DFT code of any low ones, 8 runs: 89 to 155 s each on 16 vCPUs (AMD EPYC, Intel Xeon).", "r²SCAN+rVV10 elastic bands of one step of the wall, in our DFT code, with starts or steps proposed by the learned potential PET-MAD, 5 runs (192 atoms): 1,200 to 1,942 s each on 16 vCPUs (AMD EPYC).", "r²SCAN+rVV10 single points in our DFT code, with a search for lower electronic states, 2 runs (192 atoms): 1,169 to 3,246 s each on 16 vCPUs (AMD EPYC).", "r²SCAN relaxation of the unit cell in our DFT code, with starts or steps proposed by the learned potential PET-MAD, and its Berry phases (12 atoms): 61 s on 8 vCPUs (AMD EPYC).", "r²SCAN single points in our DFT code, with a search for lower electronic states, 2 runs (192 atoms): 1,146 to 4,362 s each on 16 vCPUs (AMD EPYC).", "PBEsol relaxation of the unit cell in our DFT code, with starts or steps proposed by the learned potential PET-MAD, and its Berry phases (12 atoms): 63 s on 8 vCPUs (AMD EPYC).", "PBEsol single points in our DFT code, with a search for lower electronic states, 2 runs (192 atoms): 296 to 575 s each on 16 vCPUs (AMD EPYC).", "LDA relaxation of the unit cell in our DFT code, with starts or steps proposed by the learned potential PET-MAD, and its Berry phases (12 atoms): 55 s on 8 vCPUs (AMD EPYC).", "LDA single points in our DFT code, with a search for lower electronic states, 2 runs (192 atoms): 282 to 695 s each on 16 vCPUs (AMD EPYC).", "HSE06 relaxation of the unit cell in our DFT code, with starts or steps proposed by the learned potential PET-MAD (12 atoms): 63 s on 8 vCPUs (AMD EPYC).", "HSE06 single points in our DFT code, with a search for lower electronic states, 2 runs (192 atoms): 195 to 373 s each on one H100."]}